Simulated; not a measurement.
{"molecule": "Ti(vinyl)Cl3", "what": "How trichloro(vinyl)titanium ionises, takes up an electron and breaks into ions, in the gas", "formula": "C2H3Cl3Ti", "ligands": {"vinyl": "vinyl"}, "about": "Each species is calculated as one molecule in vacuum, in its lowest form found. Molecules are chosen to fill series, and some have never been made.", "series": ["The ions of M(vinyl)Cl3, in the gas", "The ions of TiCl3X, in the gas", "The ions of Ti(vinyl)X3, in the gas", "The ions of Ti(vinyl)₄₋ₙClₙ, in the gas", "Ions by the loss of vinyl from M(vinyl)Cl3, in the gas", "Ions by the loss of X from TiCl3X, in the gas", "Ions by the loss of vinyl from Ti(vinyl)X3, in the gas", "Ions by the loss of Cl from M(vinyl)Cl3, in the gas", "Ions by the loss of Cl from TiCl3X, in the gas", "Ions by the loss of X from Ti(vinyl)X3, in the gas"], "method": {"program": "PySCF 2.15.1, with density fitting. Our own code converges most of its orbitals, by direct minimisation, moves the atoms, and does some of its sums in a faster order.", "structures": "Relaxed in ωB97X-D3(BJ) and def2-TZVP (def2-SVP on C and H past 12 atoms), with core potentials beyond Kr, and with diffuse s and p functions for an anion. Differences of its forces gave the harmonic vibrations. Hirshfeld's charges and spins rest on spherical, spin-restricted Hartree–Fock atoms in their ground configurations, with fractional fillings.", "search": "A neutral's shapes, conformers and spins were searched with the learned potential OrbMol-v2, and then with DFT. Each ion was relaxed in its likely spins, first in def2-SVP, from the neutral's structure, from forms that the potential proposed and, with up to 8 atoms, from stretched and bent ones. It's the lowest form that any start reached, even if its bonds changed. Other isomers weren't searched for, and may lie lower. For Ti(vinyl)Cl2⁻, a low form with other bonds that the search had passed over was then tried in ωB97M-V. Whatever its spin, such a further form is given only if, with the shared terms, it's over 0.05 eV below the first in ωB97M-V, and below it in another functional too.", "energies": "Differences of single points on those structures, with all electrons and scalar relativity (X2C), in x2c-TZVPPall with diffuse s, p and d functions (on H, x2c-TZVPall with a diffuse s). Each electronic state is the lowest found in ωB97X-D3(BJ), and the other methods start from it. Open shells are unrestricted, and so is a singlet where that was found to lower it. The main method is ωB97M-V, whose VV10 term is added after convergence, and B2GP-PLYP is a double hybrid. Each species has the spin that is lowest in ωB97M-V, unless all three other functionals put another lower. PBE0, and r²SCAN more so, tend to spread a hole or an extra electron too widely, which makes such ions too stable. An anion counts only if it holds its electron, in ωB97M-V and at its own structure, since the energy of one that doesn't depends on the basis.", "CCSD(T)": "On BHandHLYP's determinant of the same state, in x2c-QZVPPall with diffuse s to f functions (on H, x2c-TZVPPall with diffuse s and p). The empty orbitals are cut to the natural ones with fillings over about 10⁻⁴, and MP2 adds the rest. The valence is correlated, with the outer core of groups 1 to 12 and the filled d shell of groups 13 and 14. It isn't extrapolated to a complete basis.", "shared_terms": "Every method's value includes the same spin–orbit shift, from two-component X2C with Boettger's screening, in a split-valence basis, with 30% exact and 70% non-collinear Slater exchange, whose spin part is scaled where a transition metal's spin would otherwise change. In tests that scaling itself lowered a state by up to 0.14 eV (2% of an ionisation energy), and which states had it isn't recorded. The shift can also miss much of a degenerate level's lowering, which matters most in small radicals of heavy metals. Adiabatic values and thresholds are for 0 K, with the same unscaled zero-point energies. Vertical ones have none. An affinity is positive where the anion lies below the neutral.", "neutrals_whose_search_was_refined_in_PBE0-D3(BJ)_in_dft": ["Ti(vinyl)Cl3", "TiCl3", "C2H3"]}, "checks_against_measurements": ["On 24 measured vertical ionisation energies of transition metals' compounds (d⁰ and d¹⁰ halides and oxides, metallocenes and two carbonyls), ωB97M-V is off by a mean of 0.22 eV (2.3%), which passes the limit of 5% that was set beforehand, as do its trends. It had no case like this one, so this counts as unchecked.", "On 23 measured adiabatic ionisation energies of transition metals' compounds (small oxides, carbonyls, Cp compounds and three monofluorides), ωB97M-V is off by a mean of 0.22 eV (2.9%), which passes the limit of 5% that was set beforehand, as do its trends. It had no case like this one, so this counts as unchecked.", "On 36 measured adiabatic electron affinities of transition metals' compounds (mostly oxides and carbonyls, with only two halides), ωB97M-V is off by a mean of 0.20 eV (9.8%), which passes the limit of 12% that was set beforehand, as do its trends. It had no case like this one, so this counts as unchecked.", "On 14 measured vertical detachment energies (two thirds of them of metal halides' closed-shell anions), ωB97M-V is off by a mean of 0.13 eV (2.7%), but that is too few to judge. It gave no value for 1 more. Its mean signed error is -2.0%, and its largest is 0.22 eV. Its differences between related molecules are 17% off, and 5 of the 5 that are clearly not zero have the right sign. The other methods' mean errors are PBE0-D3(BJ) 11.1% on 14, r²SCAN-D4 15.0% on 14, B2GP-PLYP-D3(BJ) 5.4% on 14, CCSD(T) 1.2% on 14.", "On 16 measured thresholds of dissociative ionisation (of halomethanes, three hydrides and three carbonyls), ωB97M-V is off by a mean of 0.25 eV (2.1%), which passes the limit of 3% that was set beforehand, as do its trends. It had no case like this one, so this counts as unchecked.", "Vertical affinities and the other thresholds have no check of their own."], "check_of_the_search": "120 of these molecules, of up to 25 atoms, were drawn at random and calculated again from other starts, with twice the search. Of 63 main-group ones, 59 kept their ionisation energies and adiabatic affinity within 0.05 eV (about 0.5% of an ionisation energy), and in 1 a value changed by over 0.2 eV or only one search found the ion. Of 57 with a transition metal, 54 kept their ionisation energies and adiabatic affinity within 0.05 eV (about 0.5% of an ionisation energy), and in none a value changed by over 0.2 eV or only one search found the ion.", "check_in_a_second_code": "Psi4 1.11 repeated ωB97M-V's single points for 56 small molecules drawn at random, from its own first guess and with no search for the electronic state. Of 99 adiabatic ionisation energies and affinities, 88 agree within 0.02 eV (about 0.2% of an ionisation energy, or 1% of an affinity), and 9 differ by over 0.1 eV. In 8 of those Psi4's total energies are the higher, as they would be if it stopped in a higher state. The median difference is 0.3 meV. ", "doubts": ["Some of these results are doubtful; see the notes after them."], "ionisation": {"vertical_ionisation_energy": {"eV": {"ωB97M-V": 10.55, "PBE0-D3(BJ)": 10.39, "r²SCAN-D4": 10.23, "B2GP-PLYP-D3(BJ)": 10.54, "CCSD(T)": 10.71}, "agreement": "They agree on its sign, and span 0.48 eV (5% of ωB97M-V's).", "of_which_eV": {"spin–orbit": 0.0}}, "adiabatic_ionisation_energy": {"the_ion_is": "rearranged", "eV": {"ωB97M-V": 8.77, "PBE0-D3(BJ)": 8.82, "r²SCAN-D4": 9.1, "B2GP-PLYP-D3(BJ)": 9.14, "CCSD(T)": 9.17}, "agreement": "They agree on its sign, and span 0.40 eV (5% of ωB97M-V's).", "of_which_eV": {"zero-point": 0.04, "spin–orbit": 0.0}}, "the_ion's_relaxation_from_the_neutral's_structure_in_ωB97M-V_eV": -1.82, "the_orbital_that_is_emptied_in_ωB97M-V": {"percent_on": {"C 2p": 83, "Cl 3p": 11, "beyond the free atoms' filled and partly filled shells": 4}, "rms_radius_Å": 1.7, "without_that_electron_it_is_a": "doublet"}, "notes": ["Ti(vinyl)Cl3⁺ has 1 new C–Cl contact at a bonding distance (1.75 Å).", "A spectrum is unlikely to show the adiabatic value, since that form is so unlike the neutral, and a barrier may lie between them.", "In the search's def2-SVP, the lowest form with the neutral's bonds is a doublet 0.9 eV higher, which may not be a minimum."]}, "attachment": {"vertical_electron_affinity": {"eV": {"ωB97M-V": 2.06, "PBE0-D3(BJ)": 1.92, "r²SCAN-D4": 1.66, "B2GP-PLYP-D3(BJ)": 1.69, "CCSD(T)": 1.83}, "agreement": "They agree on its sign, and span 0.40 eV (19% of ωB97M-V's).", "of_which_eV": {"spin–orbit": 0.0}}, "adiabatic_electron_affinity": {"eV": {"ωB97M-V": 2.6, "PBE0-D3(BJ)": 2.38, "r²SCAN-D4": 2.09, "B2GP-PLYP-D3(BJ)": 2.2, "CCSD(T)": 2.3}, "agreement": "They agree on its sign, and span 0.51 eV (20% of ωB97M-V's).", "of_which_eV": {"zero-point": 0.05, "spin–orbit": 0.0}}, "anion's_vertical_detachment_energy": {"eV": {"ωB97M-V": 3.01, "PBE0-D3(BJ)": 2.78, "r²SCAN-D4": 2.4, "B2GP-PLYP-D3(BJ)": 2.57, "CCSD(T)": 2.68}, "agreement": "They agree on its sign, and span 0.61 eV (20% of ωB97M-V's).", "of_which_eV": {"spin–orbit": 0.0}}, "the_ion's_relaxation_from_the_neutral's_structure_in_ωB97M-V_eV": -0.5, "the_extra_electron's_orbital_in_the_relaxed_anion_in_ωB97M-V": {"percent_on": {"Ti 3d": 76, "Cl 3p": 12, "C 2p": 6, "beyond the free atoms' filled and partly filled shells": 7}, "rms_radius_Å": 1.4, "without_that_electron_it_is_a": "singlet"}}, "breaking": {"a_threshold_is": "The least energy that an electron has to bring, for two parts at rest in their lowest forms. An ion can appear later than that, since no barrier or rate of breaking is calculated, and attachment happens only at the molecule's resonances, which aren't calculated either. A negative threshold means that the step gives out energy. To break a bond into neutrals or an ion pair, an electron usually has to excite the molecule first, which can take several eV more than the energy given. Only the breaks that are listed were calculated, and another, such as one within a ligand or the loss of H2 or HX, may need less.", "breaks": [{"parts": [{"species": "TiCl3", "name": "titanium trichloride", "spins": {"TiCl3": "doublet", "TiCl3⁺": "singlet", "TiCl3⁻": "triplet"}, "in_ωB97M-V_eV": {"adiabatic ionisation energy": 9.18, "adiabatic electron affinity": 2.18}}, {"species": "C2H3", "name": "vinyl radical", "spins": {"C2H3": "doublet", "C2H3⁺": "singlet", "C2H3⁻": "singlet"}, "in_ωB97M-V_eV": {"adiabatic ionisation energy": 8.45, "adiabatic electron affinity": 0.7}}], "thresholds": [{"bond dissociation energy at 0 K": "Ti(vinyl)Cl3 → TiCl3 + C2H3", "eV": {"ωB97M-V": 2.4, "PBE0-D3(BJ)": 2.48, "r²SCAN-D4": 2.62, "B2GP-PLYP-D3(BJ)": 2.73, "CCSD(T)": 2.72}, "agreement": "They agree on its sign, and span 0.33 eV (14% of ωB97M-V's).", "of_which_eV": {"zero-point": -0.14, "spin–orbit": 0.0}}, {"dissociative ionisation": "e⁻ + Ti(vinyl)Cl3 → TiCl3⁺ + C2H3 + 2 e⁻", "eV": {"ωB97M-V": 11.57, "PBE0-D3(BJ)": 11.45, "r²SCAN-D4": 11.29, "B2GP-PLYP-D3(BJ)": 11.49, "CCSD(T)": 11.58}, "agreement": "They agree on its sign, and span 0.29 eV (3% of ωB97M-V's).", "of_which_eV": {"zero-point": -0.12, "spin–orbit": 0.0}, "dissociation_energy_of_Ti(vinyl)Cl3⁺_into_these_in_ωB97M-V_eV": 2.8}, {"dissociative ionisation": "e⁻ + Ti(vinyl)Cl3 → TiCl3 + C2H3⁺ + 2 e⁻", "eV": {"ωB97M-V": 10.85, "PBE0-D3(BJ)": 11.18, "r²SCAN-D4": 11.37, "B2GP-PLYP-D3(BJ)": 11.31, "CCSD(T)": 11.34}, "agreement": "They agree on its sign, and span 0.52 eV (5% of ωB97M-V's).", "of_which_eV": {"zero-point": -0.19, "spin–orbit": 0.0}, "dissociation_energy_of_Ti(vinyl)Cl3⁺_into_these_in_ωB97M-V_eV": 2.08}, {"dissociative attachment": "e⁻ + Ti(vinyl)Cl3 → TiCl3⁻ + C2H3", "eV": {"ωB97M-V": 0.22, "PBE0-D3(BJ)": 0.44, "r²SCAN-D4": 0.78, "B2GP-PLYP-D3(BJ)": 0.73, "CCSD(T)": 0.76}, "agreement": "They agree on its sign, and span 0.56 eV (255% of ωB97M-V's).", "of_which_eV": {"zero-point": -0.17, "spin–orbit": 0.0}, "dissociation_energy_of_Ti(vinyl)Cl3⁻_into_these_in_ωB97M-V_eV": 2.82}, {"dissociative attachment": "e⁻ + Ti(vinyl)Cl3 → TiCl3 + C2H3⁻", "eV": {"ωB97M-V": 1.7, "PBE0-D3(BJ)": 1.95, "r²SCAN-D4": 2.16, "B2GP-PLYP-D3(BJ)": 2.13, "CCSD(T)": 2.05}, "agreement": "They agree on its sign, and span 0.46 eV (27% of ωB97M-V's).", "of_which_eV": {"zero-point": -0.16, "spin–orbit": 0.0}, "dissociation_energy_of_Ti(vinyl)Cl3⁻_into_these_in_ωB97M-V_eV": 4.3}, {"ion pair": "e⁻ + Ti(vinyl)Cl3 → TiCl3⁻ + C2H3⁺ + e⁻", "eV": {"ωB97M-V": 8.67, "PBE0-D3(BJ)": 9.14, "r²SCAN-D4": 9.54, "B2GP-PLYP-D3(BJ)": 9.31, "CCSD(T)": 9.38}, "agreement": "They agree on its sign, and span 0.87 eV (10% of ωB97M-V's).", "of_which_eV": {"zero-point": -0.22, "spin–orbit": 0.0}}]}, {"parts": [{"species": "Ti(vinyl)Cl2", "name": "dichloro(vinyl)titanium", "spins": {"Ti(vinyl)Cl2": "doublet", "Ti(vinyl)Cl2⁺": "singlet", "Ti(vinyl)Cl2⁻": "triplet"}, "in_ωB97M-V_eV": {"adiabatic ionisation energy": 8.01, "adiabatic electron affinity, to Ti(vinyl)Cl2⁻ (rearranged)": 1.62}, "notes": ["Ti(vinyl)Cl2 has 1 further Ti–C contact at a bonding distance (2.34 Å) and 1 further Ti–H contact at a bonding distance (2.09 Å).", "Ti(vinyl)Cl2⁻ has 1 stretched or broken Ti–H bond (3.23 Å).", "In ωB97M-V a triplet form of Ti(vinyl)Cl2⁻ with the neutral's bonds lies 0.14 eV higher at 0 K, and gives an affinity of 1.48 eV."]}, {"species": "Cl", "name": "chlorine atom", "spins": {"Cl": "doublet", "Cl⁺": "triplet", "Cl⁻": "singlet"}, "in_ωB97M-V_eV": {"adiabatic ionisation energy": 12.99, "adiabatic electron affinity": 3.59}}], "thresholds": [{"bond dissociation energy at 0 K": "Ti(vinyl)Cl3 → Ti(vinyl)Cl2 + Cl", "eV": {"ωB97M-V": 3.81, "PBE0-D3(BJ)": 3.96, "r²SCAN-D4": 4.26, "B2GP-PLYP-D3(BJ)": 4.17, "CCSD(T)": 4.12}, "agreement": "They agree on its sign, and span 0.45 eV (12% of ωB97M-V's).", "of_which_eV": {"zero-point": -0.06, "spin–orbit": -0.04}}, {"dissociative ionisation": "e⁻ + Ti(vinyl)Cl3 → Ti(vinyl)Cl2⁺ + Cl + 2 e⁻", "eV": {"ωB97M-V": 11.82, "PBE0-D3(BJ)": 11.83, "r²SCAN-D4": 11.9, "B2GP-PLYP-D3(BJ)": 11.87, "CCSD(T)": 11.91}, "agreement": "They agree on its sign, and span 0.09 eV (1% of ωB97M-V's).", "of_which_eV": {"zero-point": -0.05, "spin–orbit": -0.04}, "dissociation_energy_of_Ti(vinyl)Cl3⁺_into_these_in_ωB97M-V_eV": 3.05}, {"dissociative ionisation": "e⁻ + Ti(vinyl)Cl3 → Ti(vinyl)Cl2 + Cl⁺ + 2 e⁻", "eV": {"ωB97M-V": 16.8, "PBE0-D3(BJ)": 16.94, "r²SCAN-D4": 17.29, "B2GP-PLYP-D3(BJ)": 17.06, "CCSD(T)": 17.02}, "agreement": "They agree on its sign, and span 0.49 eV (3% of ωB97M-V's).", "of_which_eV": {"zero-point": -0.06, "spin–orbit": -0.01}, "dissociation_energy_of_Ti(vinyl)Cl3⁺_into_these_in_ωB97M-V_eV": 8.02}, {"dissociative attachment": "e⁻ + Ti(vinyl)Cl3 → Ti(vinyl)Cl2⁻ (rearranged) + Cl", "eV": {"ωB97M-V": 2.19, "PBE0-D3(BJ)": 2.43, "r²SCAN-D4": 2.87, "B2GP-PLYP-D3(BJ)": 2.71, "CCSD(T)": 2.68}, "agreement": "They agree on its sign, and span 0.68 eV (31% of ωB97M-V's).", "of_which_eV": {"zero-point": -0.1, "spin–orbit": -0.04}, "dissociation_energy_of_Ti(vinyl)Cl3⁻_into_these_in_ωB97M-V_eV": 4.8}, {"dissociative attachment": "e⁻ + Ti(vinyl)Cl3 → Ti(vinyl)Cl2 + Cl⁻", "eV": {"ωB97M-V": 0.22, "PBE0-D3(BJ)": 0.44, "r²SCAN-D4": 0.69, "B2GP-PLYP-D3(BJ)": 0.66, "CCSD(T)": 0.6}, "agreement": "They agree on its sign, and span 0.47 eV (214% of ωB97M-V's).", "of_which_eV": {"zero-point": -0.06, "spin–orbit": 0.0}, "dissociation_energy_of_Ti(vinyl)Cl3⁻_into_these_in_ωB97M-V_eV": 2.83}, {"ion pair": "e⁻ + Ti(vinyl)Cl3 → Ti(vinyl)Cl2⁺ + Cl⁻ + e⁻", "eV": {"ωB97M-V": 8.24, "PBE0-D3(BJ)": 8.31, "r²SCAN-D4": 8.33, "B2GP-PLYP-D3(BJ)": 8.36, "CCSD(T)": 8.38}, "agreement": "They agree on its sign, and span 0.14 eV (2% of ωB97M-V's).", "of_which_eV": {"zero-point": -0.05, "spin–orbit": 0.0}}]}], "notes": ["In ωB97M-V the lowest dissociative ionisation here is e⁻ + Ti(vinyl)Cl3 → TiCl3 + C2H3⁺ + 2 e⁻, at 10.85 eV. Another is lower in r²SCAN-D4.", "In ωB97M-V the lowest dissociative attachment here is e⁻ + Ti(vinyl)Cl3 → TiCl3⁻ + C2H3, at 0.22 eV. Another is lower in r²SCAN-D4, B2GP-PLYP-D3(BJ) and CCSD(T)."]}, "structures": [{"species": "Ti(vinyl)Cl3", "spin": "singlet", "in_ωB97X-D3(BJ)": {"parts": [{"part": "Ti", "count": 1, "Hirshfeld_charge_e": 0.45}, {"part": "vinyl", "count": 1, "distances_Å": {"Ti–C": 2.006}, "Hirshfeld_charge_e": -0.06}, {"part": "Cl", "count": 3, "distances_Å": {"Ti–Cl": 2.172}, "Hirshfeld_charge_e": -0.13}], "angles_degrees": {"C–Ti–Cl": [104, 108], "Cl–Ti–Cl": [112, 113, 114]}, "zero_point_energy_eV": 1.25, "atoms_Å": "Ti 0.000 0.000 0.000; C 2.024 -1.983 0.799; C 0.868 -1.801 0.164; H 2.485 -2.967 0.876; H 2.562 -1.167 1.271; H 0.353 -2.648 -0.292; Cl -0.153 0.335 -2.140; Cl -1.944 -0.251 0.935; Cl 1.273 1.450 1.015"}}, {"species": "Ti(vinyl)Cl3⁺", "spin": "doublet", "⟨S²⟩_in_ωB97M-V": 0.75, "starts_relaxed": {"by the learned potential": 24, "by DFT": 3}, "in_ωB97X-D3(BJ)": {"parts": [{"part": "Ti", "count": 1, "Hirshfeld_charge_e": 0.51, "Hirshfeld_spin": 0.95}, {"part": "vinyl", "count": 1, "distances_Å": {"Ti–C": 2.438}, "Hirshfeld_charge_e": 0.37, "Hirshfeld_spin": 0.04}, {"part": "Cl", "count": 1, "distances_Å": {"Ti–Cl": 2.465}, "Hirshfeld_charge_e": 0.25, "Hirshfeld_spin": 0.02}, {"part": "Cl", "count": 2, "distances_Å": {"Ti–Cl": 2.146}, "Hirshfeld_charge_e": -0.06, "Hirshfeld_spin": -0.01}], "angles_degrees": {"C–Ti–Cl": [42, 105, 126], "Cl–Ti–Cl": [113, 116, 127]}, "zero_point_energy_eV": 1.293, "atoms_Å": "Ti 0.000 0.000 0.000; C 1.605 -1.900 -0.491; C 0.676 -1.840 -1.450; H 1.662 -2.786 0.133; H 2.366 -1.131 -0.361; H -0.056 -2.607 -1.676; Cl 0.460 -0.379 -2.392; Cl -1.966 -0.538 0.672; Cl 1.324 1.455 0.875"}}, {"species": "Ti(vinyl)Cl3⁻", "spin": "doublet", "⟨S²⟩_in_ωB97M-V": 0.76, "starts_relaxed": {"by the learned potential": 24, "by DFT": 2}, "in_ωB97X-D3(BJ)": {"parts": [{"part": "Ti", "count": 1, "Hirshfeld_charge_e": 0.3, "Hirshfeld_spin": 0.88}, {"part": "vinyl", "count": 1, "distances_Å": {"Ti–C": 2.089}, "Hirshfeld_charge_e": -0.34, "Hirshfeld_spin": 0.04}, {"part": "Cl", "count": 2, "distances_Å": {"Ti–Cl": 2.301}, "Hirshfeld_charge_e": -0.33, "Hirshfeld_spin": 0.03}, {"part": "Cl", "count": 1, "distances_Å": {"Ti–Cl": 2.292}, "Hirshfeld_charge_e": -0.3, "Hirshfeld_spin": 0.02}], "angles_degrees": {"C–Ti–Cl": [103, 108], "Cl–Ti–Cl": [107, 116]}, "zero_point_energy_eV": 1.204, "atoms_Å": "Ti 0.000 0.000 0.000; C 2.131 -2.088 0.871; C 0.984 -1.827 0.238; H 2.559 -3.091 0.937; H 2.700 -1.299 1.360; H 0.487 -2.692 -0.222; Cl -0.263 0.364 -2.257; Cl -2.114 -0.228 0.882; Cl 1.381 1.471 1.088"}}], "notes_on_the_results": {"doubts": ["ωB97M-V is 0.71 eV from CCSD(T) for e⁻ + Ti(vinyl)Cl3 → TiCl3⁻ + C2H3⁺ + e⁻ (and over 0.35 eV for the adiabatic ionisation energy and 5 more thresholds), so the main value is unsure.", "CCSD(T) is unsure, since its triples move it by 0.86 eV for e⁻ + Ti(vinyl)Cl3 → TiCl3⁻ + C2H3⁺ + e⁻ (and over 0.6 eV for the anion's vertical detachment energy and 3 more thresholds)."]}, "run_times": ["ωB97X-D3(BJ) relaxations of a neutral species, with its vibrations, and its single points in four functionals and with spin–orbit coupling, and its ions at that structure, its Hartree–Fock orbitals and its dipole in small fields, in PySCF (9 atoms): 585 s on 8 vCPUs (AMD EPYC).", "CCSD(T) in a quadruple-zeta basis, in PySCF, 18 runs (4 to 9 atoms): 82 to 7,970 s each on 16 vCPUs (AMD EPYC, Intel Xeon).", "search over the ions' shapes, conformers and spins, with the learned potential OrbMol-v2, 4 runs (4 to 9 atoms): 21 to 50 s each on 4 vCPUs (AMD EPYC).", "ωB97X-D3(BJ) relaxations of a cation, with its vibrations, and its single points in four functionals and with spin–orbit coupling, in PySCF (9 atoms): 900 s on 8 vCPUs (Intel Xeon).", "ωB97X-D3(BJ) relaxations of an anion, with its vibrations, and its single points in four functionals and with spin–orbit coupling, in PySCF (9 atoms): 1,059 s on 8 vCPUs (Intel Xeon).", "ωB97X-D3(BJ) relaxations of a neutral species, with its vibrations, and its single points in four functionals and with spin–orbit coupling, and its ions at that structure, its Hartree–Fock orbitals and its dipole in small fields, in PySCF, 4 runs (1 to 8 atoms): 20 to 1,890 s each on 4 vCPUs (AMD EPYC).", "ωB97X-D3(BJ) relaxations of a cation, with its vibrations, and its single points in four functionals and with spin–orbit coupling, in PySCF, 4 runs (1 to 8 atoms): 14 to 779 s each on 4 vCPUs (AMD EPYC).", "ωB97X-D3(BJ) relaxations of an anion, with its vibrations, and its single points in four functionals and with spin–orbit coupling, in PySCF, 5 runs (1 to 8 atoms): 13 to 3,736 s each on 4 vCPUs (AMD EPYC).", "CCSD(T) in a quadruple-zeta basis, in PySCF, 6 runs (1 to 5 atoms): 6 to 20 s each on 4 vCPUs (AMD EPYC).", "search over shapes, conformers and spins, with the learned potential OrbMol-v2 (8 atoms): 34 s on 4 vCPUs (AMD EPYC)."]}